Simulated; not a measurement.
{"formula": "Ca6Co3ScO12", "space_group": "C2", "property": "refractive index and optical absorption", "method": {"name": "r²SCAN+U by independent particles, moved to HSE06's gap, without excitons, local fields, phonons or spin–orbit coupling", "program": "dft", "known_error": "We have no test on magnets, and in our tests on 54 other crystals with direct gaps over 1.2 eV, it missed the refractive index measured below the gap by 3% on average."}, "notes": ["In a magnet one shift for all transitions is crude, and those within an ion's own shell, which colour many such crystals, are missing.", "The onsets share the error of HSE06's gap. In our tests on 44 magnetic insulators of 3d metals, HSE06 missed the measured gap, mostly an edge of absorption, by 0.7 eV on average, and was usually too wide.", "The remaining notes are on the crystal's structure and ground state.", "In our tests on oxides, the gap in r²SCAN with a U missed measured ones by 0.5 eV on average, and was about as often too wide as too narrow.", "r²SCAN+U can choose the wrong magnetic order, or give one to a crystal that really has none.", "With a U, an order of the d orbitals can distort a crystal far more than it really does."], "caution": "The crystal's structure or ground state is in some doubt; see the notes after the results.", "structure": {"cell": {"a": 8.721, "b": 9.086, "c": 6.317, "beta": 93.45}, "sites": [["Ca", "2a", 0, 0, 0], ["Ca", "2b", 0, 0.7608, 0.5], ["Ca", "4c", 0.1817, 0.4484, 0.6335], ["Ca", "4c", 0.1831, 0.3184, 0.1308], ["Co", "2a", 0, 0.6377, 0], ["Co", "4c", 0.2482, 0.6312, 0.2496], ["Sc", "2b", 0, 0.1312, 0.5], ["O", "4c", 0.0611, 0.2318, 0.7944], ["O", "4c", 0.0612, 0.5308, 0.2919], ["O", "4c", 0.1239, 0.7959, 0.1597], ["O", "4c", 0.1262, 0.9646, 0.6631], ["O", "4c", 0.2194, 0.5678, 0.9614], ["O", "4c", 0.2271, 0.1971, 0.4596]], "relaxed_in": "r²SCAN+U (U = 2.3 eV on Co)", "starting_structure": "a calculated one from the Materials Project"}, "values": {"refractive_index_at_long_wavelengths": 2.09, "electronic_permittivity": 4.36, "refractive_index_at_589_nm": 2.17, "refractive_index_at_589_nm_by_polarisation": {"along b": 2.09, "at 34° from c": 2.09, "at 37° from a": 2.33}, "birefringence_at_long_wavelengths": 0.176, "birefringence_at_589_nm": 0.235, "abbe_number": 13, "onset_of_direct_absorption_at_1_per_μm_eV": 2.77, "onset_above_band_gap_eV": 0.02, "onset_of_direct_absorption_at_10_per_μm_eV": 3.6, "direct_absorption_at_589_nm_per_μm": 0, "efficiency_of_an_ideal_solar_cell_0.5_μm_thick_by_direct_absorption_percent": 7.4}, "ground_state": {"method": "r²SCAN+U", "program": "dft", "energy_above_hull_meV_per_atom": 17, "magnetic_order": "antiferromagnetic", "kind_of_order_is_decided_in_this_method": false}, "notes_on_the_results": {"notes": ["Every transition is moved up by 1.12 eV, which makes the least direct gap 2.76 eV, as in HSE06. That is also its band gap, to within 0.02 eV.", "The transition across r²SCAN+U's least direct gap is weak: its Kane energy 2|p|²/m is 0.03 eV, as a mean over polarisations. The first transition at that point whose mean Kane energy is 1 eV or more lies 2.82 eV higher.", "Some polarisation reaches 1 per μm at 2.76 eV, and at 3.19 eV all of them do, a spread of 0.43 eV. The first polarisation lies at 24° from c and the last along b, 90° apart.", "Up to 10 eV, the mean ε₂, smoothed by 0.1 eV, has peaks of 1.3 at 3.7 eV, 4.5 at 5.7 eV and 3.9 at 7.3 eV.", "Sunlight (AM1.5G) offers 3.5 mA/cm² above the band gap of 2.75 eV, of which a film 500 nm thick on a mirror, with no reflection at its front, absorbs 3.3. With only the radiative loss of a perfect absorber with that gap, a film's efficiency would be 7.4%.", "The remaining notes are on the crystal's structure and ground state.", "The crystal's relaxation began in space group R32 with 22 atoms in the primitive cell, and didn't keep that symmetry."]}, "run_times": {"this_property": ["HSE06 single point with band energies (44 atoms, 16 k-points, bands at 7 k-points, spin-polarised): 4.4 min on 32 vCPUs (Intel Xeon).", "r²SCAN+U single point with independent-particle optics (44 atoms, 72 k-points, 409 bands, k·p interpolation between the k-points, spin-polarised): 6.3 min on 16 vCPUs (AMD EPYC).", "r²SCAN+U single point with independent-particle optics (44 atoms, 72 k-points, 1 k-point for the optics, 159 empty bands, spin-polarised): 7.8 min on 16 vCPUs (AMD EPYC).", "Together these used 6.1 vCPU-hours."]}}